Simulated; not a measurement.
{"formula": "TiO2", "space_group": "Pnma", "property": "effective masses", "method": {"name": "r²SCAN without spin–orbit coupling or phonons, as the bare bands' conductivity masses, averaged over each edge's carriers at 300 K", "program": "The DFT code and BoltzTraP2 26.3.1", "known_error": "We have no test on bands as narrow as its holes', whose masses depend strongly on the functional, and whose real carriers often hop as small polarons, while in our tests the electrons' masses of 12 semiconductors were 8% off HSE06's."}, "notes": ["A carrier's mass is the harmonic mean over directions.", "The distance to the next band is the least at one k-point, among the states within 0.1 eV of the edge.", "Coordinates of k are in the reciprocal axes of the conventional cell.", "The remaining notes are on the crystal's structure and ground state.", "A crystal with this formula and space group has been made, but this one began from another, predicted structure, and needn't have the same arrangement of atoms.", "In a wide-gap oxide of Ti, V, Nb, Ta, Mo or W, the gap in r²SCAN is typically 0 to 15% below the measured edge of absorption, by our tests."], "structure": {"cell": {"a": 5.843, "b": 3.721, "c": 9.038}, "sites": [["Ti", "4c", -0.0081, 0.25, 0.1356], ["O", "4c", 0.2224, 0.25, 0.2753], ["O", "4c", 0.4646, 0.25, 0.5831]], "relaxed_in": "r²SCAN", "starting_structure": "a calculated one from the Materials Project"}, "values": {"electron_mass_mₑ": 2.5, "electron_masses_by_direction_mₑ": {"along b": 1.5, "along a": 2.0, "along c": 27}, "electron_density_of_states_mass_mₑ": 4.0, "effective_density_of_conduction_states_at_300_K_per_cm3": 2e+20, "conduction_bottom_at": "Γ", "distance_to_the_next_conduction_band_eV": 0.0, "hole_mass_mₑ": 3.3, "hole_masses_by_direction_mₑ": {"along b": 1.9, "along c": 3.9, "along a": 7.8}, "hole_density_of_states_mass_mₑ": 6.2, "effective_density_of_valence_states_at_300_K_per_cm3": 3.9e+20, "valence_top_at": "near k = (0, 0.33, 0)", "distance_to_the_next_valence_band_eV": 0.0}, "measured": ["Measured on TiO2 (anatase, I41/amd): electron mass 1 m_e (single crystal).", "Measured on TiO2 (anatase, I41/amd): electron mass 1 m_e (smallest effective mass, slightly oxygen-deficient).", "Measured on TiO2 (anatase, I41/amd): electron mass 1 m_e (approximate).", "Measured on TiO2 (anatase, I41/amd): hole mass 0.8 m_e.", "Measured on TiO2 (anatase, I41/amd): hole mass 0.8 m_e (298 K)."], "ground_state": {"method": "r²SCAN", "program": "dft", "energy_above_hull_meV_per_atom": 67, "magnetic_order": "none"}, "notes_on_the_results": {"notes": ["The remaining notes are on the crystal's structure and ground state.", "The crystal lies 67 meV per atom above another structure of this formula, a measured one (COD 7206075) in space group I4_1/amd."]}, "run_times": {"this_property": ["r²SCAN single point with band energies, 2 runs (12 atoms, 48 k-points): 8 s (bands at 1 k-point) and 14 s (bands at 64 k-points) on 4 vCPUs (AMD EPYC).", "r²SCAN single point with band energies, 4 runs (12 atoms, 48 k-points): from 10 s (bands at 252 k-points) to 12 s (bands at 283 k-points) on 16 vCPUs (AMD EPYC), summing to 44 s.", "BoltzTraP2, band interpolation and Boltzmann transport (12 atoms, 8 bands, 559 irreducible k-points): 7 s on 4 vCPUs (AMD EPYC).", "Together these used 14 vCPU-minutes."]}}